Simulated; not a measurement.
{"material": "P4/mbm Nb₃Si₂(100) on P6₃/mmc NiAs(10-10)", "family": "joints between two conductors", "design": {"substrate": "NiAs", "film": "Nb3Si2", "fit": 1}, "method": "One abrupt interface between two stoichiometric slabs in vacuum, at 0 K, with the film strained to the substrate. Indices are on the axes of each space group's standard setting. Each crystal was relaxed beforehand in r²SCAN+rVV10 in VASP. The learned potential PET-MAD ranked its faces and endings, and with D3 chose the arrangement, and but for magnetic metals and some other magnets set the film's thinning and inner displacements and each slab's far face, which DFT holds as they are. r²SCAN+rVV10 in our DFT code (PAW, 480 eV, dipole correction) relaxed up to 6 Å on each side of the interface, and the same atoms of each slab alone, for up to three pairs of endings. The values are those of the pair with the highest work of separation less the cost of its two cuts, which is the potential's less what the bare slabs gain in DFT.", "check_against_measurements": {"summary": "The works were compared with published values for 30 pairs. The 6 pairs of solid elements, whose values rest on estimated surface energies, were 0.27 J/m² off (root mean square), but the 24 of a metal on a carbide, nitride or boride, mostly measured as liquid drops and then raised by 28% (the median by which the solid metals' calculated surface energies exceed their liquids' measured surface tensions), were 1.3 J/m² too high on average, and their differences hardly beat predicting none (1.15 against 1.26 J/m²). The work functions of 41 faces, nearly all of elements, were 0.31 eV off, and 0.11 eV too low on average. Works between other compounds, and the distance, are unchecked. About a fifth of the library was added after this comparison: most of its magnets, ordered alloys and semimetals, every crystal of over 24 atoms, and those with Pr, Nd or a noble gas.", "properties": {"work of separation": {"bar": "missed, with an error in a change of 1.18 J/m², against a bar of 0.45 and 1.44 for predicting no change", "least_change_taken_as_resolved": "1.45 J/m²"}, "contact potential": {"bar": "missed, with an error in a change of 0.41 eV, against a bar of 0.30 and 0.82 for predicting no change", "least_change_taken_as_resolved": "0.45 eV"}}}, "warnings": ["Nothing tests how far the two crystals would react in time, or whether this interface could be grown. Other faces, endings or oxygen contents can give very different values."], "caution": "Some of these results are doubtful; see the notes after them.", "substrate": {"formula": "NiAs", "space_group": "P6_3/mmc", "lattice_lengths_A": [3.593, 3.593, 4.999], "face": "(10-10)", "cells_in_the_ending": 1, "outer_planes_before_relaxing": "As, Ni₂ at 1.0 Å, As at 2.1 Å", "on_the_relaxed_bare_face": "each element's outermost atom lies at a depth of 0.0 Å for As and 1.1 Å for Ni", "bare_work_function_eV": 5.08}, "film": {"formula": "Nb3Si2", "space_group": "P4/mbm", "lattice_lengths_A": [6.72, 6.72, 3.497], "face": "(100)", "cells_in_the_ending": 1, "outer_planes_before_relaxing": "Nb, NbSi at 1.0 Å, NbSi at 2.4 Å", "on_the_relaxed_bare_face": "each element's outermost atom lies at a depth of 0.0 Å for Nb and 0.5 Å for Si", "note": "The lattice lengths are the unstrained crystal's, and the bare levels the strained film's.", "bare_work_function_eV": 3.44}, "fit": "3 cells of Nb₃Si₂(100) on 4 of NiAs(10-10), with [001] along [1-210], in 71.9 Å² and 124 atoms; the film is strained by +2.8% and −0.8% in the plane and −0.4% along its normal", "values": {"work_of_separation_J_per_m2": 3.0, "shortest_distance_across_A": 2.31, "contact_potential_eV": -1.64}, "standard_errors": {}, "definitions": {"work_of_separation_J_per_m2": "The energy to part the interface into two relaxed slabs, with the film still strained.", "shortest_distance_across_A": "The shortest distance between an atom of the substrate and one of the film.", "contact_potential_eV": "The film's work function less the substrate's, on the bare faces that join."}, "search": ["the learned potential PET-MAD, with D3's dispersion, relaxed 30 placings of 3 pairs of endings, and has a work of separation of 3.33 J/m² for this one", "NiAs ends, before relaxing and in one cell of its face, in As, Ni₂ at 1.0 Å, As at 2.1 Å", "Nb₃Si₂ ends, before relaxing and in one cell of its face, in Nb, NbSi at 1.0 Å, NbSi at 2.4 Å"], "other_endings": ["in the same DFT with Nb₃Si₂ ending in NbSi, Nb at 1.2 Å, NbSi at 2.2 Å, which ranks 0.66 J/m² behind: contact potential −0.74 eV and work of separation 2.48 J/m², with a bare work function of 4.34 eV for Nb₃Si₂ and Si–As nearest across (its joined cell's furthest atom, of As, moved 0.71 Å)", "in the same DFT with Nb₃Si₂ ending in NbSi, NbSi at 1.5 Å, Nb at 2.5 Å, which ranks 0.73 J/m² behind: contact potential −0.60 eV and work of separation 2.27 J/m², with a bare work function of 4.47 eV for Nb₃Si₂ and Si–Ni nearest across (its joined cell's furthest atom, of As, moved 0.73 Å)"], "bonding": "shortest distance across 2.31 Å (Si–Ni, the film's atom first); contacts within 1.17 times their covalent radii and 0.7 Å of both atoms' shortest: Si–Ni 4.2 per nm² at 2.31–2.52 Å, Nb–As 15.3 per nm² at 2.50–3.29 Å, Si–As 1.4 per nm² at 2.61 Å, Nb–Ni 15.3 per nm² at 2.62–3.13 Å", "structure": {"cell_A": [[3.593, 0.0, 0.0], [0.0, 19.997, 0.0], [0.0, 0.0, 38.4]], "symbols": "As Ni Ni As As Ni Ni As As Ni Ni As As Ni Ni As As Ni Ni As As Ni Ni As As Ni Ni As As Ni Ni As As Ni Ni As As Ni Ni As As Ni Ni As As Ni Ni As As Ni Ni As As Ni Ni As As Ni Ni As As Ni Ni As Si Nb Nb Si Nb Si Nb Nb Si Nb Si Nb Nb Si Nb Si Nb Nb Si Nb Si Nb Nb Si Nb Si Nb Nb Si Nb Si Nb Nb Si Nb Si Nb Nb Si Nb Si Nb Nb Si Nb Si Nb Nb Si Nb Si Nb Nb Si Nb Si Nb Nb Si Nb", "substrate_atoms": 64, "positions_from_the_learned_potential_A": [[3.59, 1.25, 6.77], [1.79, 0.04, 7.82], [1.8, 2.46, 7.82], [3.59, 3.75, 8.62], [1.8, 1.25, 9.81], [3.59, 19.99, 10.78], [0.0, 2.51, 10.78], [1.8, 3.75, 11.81], [0.0, 1.25, 12.84], [1.8, 19.98, 13.88], [1.8, 2.48, 13.74], [0.01, 3.76, 14.83], [1.84, 1.36, 15.84], [0.05, 0.1, 16.75], [0.04, 2.61, 16.8], [1.85, 3.27, 18.22], [3.59, 6.25, 6.77], [1.79, 5.04, 7.82], [1.8, 7.46, 7.82], [3.59, 8.75, 8.62], [1.8, 6.25, 9.81], [3.59, 4.99, 10.78], [0.0, 7.51, 10.78], [1.8, 8.75, 11.81], [0.0, 6.25, 12.84], [1.81, 4.99, 13.89], [1.82, 7.5, 13.99], [3.59, 8.94, 14.79], [1.72, 6.01, 16.07], [3.03, 5.38, 18.06], [3.52, 7.42, 16.51], [1.72, 8.68, 17.54], [3.59, 11.24, 6.77], [1.79, 10.03, 7.82], [1.8, 12.46, 7.82], [3.59, 13.75, 8.62], [1.8, 11.25, 9.81], [3.59, 9.99, 10.78], [0.0, 12.5, 10.78], [1.8, 13.75, 11.81], [0.0, 11.25, 12.84], [1.79, 10.0, 13.74], [1.78, 12.48, 14.0], [3.58, 13.76, 14.76], [1.75, 11.44, 16.23], [3.54, 10.04, 16.9], [3.55, 12.31, 17.94], [1.75, 13.85, 17.83], [3.59, 16.24, 6.77], [1.79, 15.03, 7.82], [1.8, 17.45, 7.82], [3.59, 18.74, 8.62], [1.8, 16.25, 9.81], [3.59, 14.99, 10.78], [0.0, 17.5, 10.78], [1.8, 18.75, 11.81], [0.0, 16.25, 12.84], [1.8, 15.0, 13.8], [1.79, 17.5, 13.88], [0.0, 18.64, 14.94], [1.76, 16.45, 16.06], [3.55, 15.0, 16.64], [3.54, 17.52, 17.27], [1.84, 19.31, 18.07], [3.53, 12.49, 31.63], [1.74, 10.69, 31.09], [1.73, 13.79, 30.21], [3.53, 9.11, 30.06], [3.53, 11.62, 29.1], [3.53, 14.13, 28.29], [1.74, 9.42, 27.93], [1.74, 12.78, 26.91], [3.53, 10.79, 26.64], [3.53, 14.95, 25.78], [3.53, 12.45, 24.93], [1.73, 10.47, 24.63], [1.74, 13.79, 23.58], [3.53, 9.14, 23.29], [3.53, 11.59, 22.39], [3.54, 14.08, 21.58], [1.73, 9.47, 21.29], [1.74, 12.7, 20.31], [3.53, 10.74, 19.68], [3.54, 15.06, 19.23], [3.53, 5.82, 31.63], [1.74, 4.03, 31.09], [1.73, 7.13, 30.21], [3.53, 2.45, 30.06], [3.53, 4.96, 29.1], [3.53, 7.46, 28.29], [1.74, 2.76, 27.93], [1.74, 6.12, 26.91], [3.53, 4.12, 26.64], [3.53, 8.29, 25.78], [3.53, 5.79, 24.93], [1.73, 3.81, 24.63], [1.73, 7.15, 23.61], [3.53, 2.48, 23.3], [3.51, 4.94, 22.44], [3.51, 7.44, 21.66], [1.75, 2.74, 21.26], [1.7, 6.07, 20.38], [3.53, 4.15, 19.94], [3.51, 8.11, 19.2], [3.53, 19.16, 31.63], [1.74, 17.36, 31.09], [1.73, 0.46, 30.21], [3.53, 15.78, 30.06], [3.53, 18.29, 29.1], [3.53, 0.8, 28.29], [1.74, 16.09, 27.93], [1.74, 19.45, 26.91], [3.53, 17.45, 26.64], [3.53, 1.62, 25.78], [3.53, 19.12, 24.93], [1.73, 17.14, 24.63], [1.74, 0.51, 23.65], [3.53, 15.76, 23.29], [3.54, 18.25, 22.48], [3.55, 0.79, 21.68], [1.74, 16.11, 21.32], [1.76, 19.38, 20.6], [3.55, 17.52, 19.82], [0.03, 1.41, 19.16]], "relaxed_positions_A": [[3.59, 1.25, 6.77], [1.79, 0.04, 7.82], [1.8, 2.46, 7.82], [3.59, 3.75, 8.62], [1.8, 1.25, 9.81], [3.59, 19.99, 10.78], [0.0, 2.51, 10.78], [1.8, 3.75, 11.81], [0.0, 1.25, 12.84], [1.8, 19.98, 13.83], [1.8, 2.48, 13.76], [0.01, 3.79, 14.85], [1.85, 1.29, 15.83], [0.06, 0.07, 16.82], [0.07, 2.56, 16.75], [1.89, 3.22, 18.15], [3.59, 6.25, 6.77], [1.79, 5.04, 7.82], [1.8, 7.46, 7.82], [3.59, 8.75, 8.62], [1.8, 6.25, 9.81], [3.59, 4.99, 10.78], [0.0, 7.51, 10.78], [1.8, 8.75, 11.81], [0.0, 6.25, 12.84], [1.81, 5.0, 13.88], [1.84, 7.52, 14.01], [3.59, 8.97, 14.82], [1.71, 6.03, 16.07], [2.97, 5.38, 18.1], [3.5, 7.42, 16.55], [1.71, 8.64, 17.58], [3.59, 11.24, 6.77], [1.79, 10.03, 7.82], [1.8, 12.46, 7.82], [3.59, 13.75, 8.62], [1.8, 11.25, 9.81], [3.59, 9.99, 10.78], [0.0, 12.5, 10.78], [1.8, 13.75, 11.81], [0.0, 11.25, 12.84], [1.79, 10.01, 13.73], [1.78, 12.45, 14.03], [3.58, 13.76, 14.78], [1.73, 11.43, 16.26], [3.52, 10.06, 16.98], [3.53, 12.34, 18.04], [1.74, 13.89, 17.86], [3.59, 16.24, 6.77], [1.79, 15.03, 7.82], [1.8, 17.45, 7.82], [3.59, 18.74, 8.62], [1.8, 16.25, 9.81], [3.59, 14.99, 10.78], [0.0, 17.5, 10.78], [1.8, 18.75, 11.81], [0.0, 16.25, 12.84], [1.79, 14.98, 13.78], [1.8, 17.48, 13.94], [0.0, 18.67, 14.96], [1.75, 16.46, 16.1], [3.54, 15.01, 16.66], [3.53, 17.51, 17.33], [1.85, 19.32, 18.13], [3.52, 12.5, 31.73], [1.72, 10.71, 31.19], [1.72, 13.81, 30.31], [3.52, 9.13, 30.16], [3.52, 11.64, 29.19], [3.52, 14.14, 28.39], [1.72, 9.44, 28.03], [1.72, 12.8, 27.01], [3.52, 10.8, 26.74], [3.52, 14.97, 25.88], [3.51, 12.47, 25.02], [1.72, 10.49, 24.73], [1.72, 13.82, 23.69], [3.51, 9.17, 23.39], [3.52, 11.61, 22.46], [3.52, 14.1, 21.67], [1.71, 9.48, 21.39], [1.73, 12.73, 20.41], [3.51, 10.74, 19.73], [3.53, 15.05, 19.28], [3.52, 5.84, 31.73], [1.72, 4.04, 31.19], [1.72, 7.14, 30.31], [3.52, 2.46, 30.16], [3.52, 4.97, 29.19], [3.52, 7.48, 28.39], [1.72, 2.77, 28.03], [1.72, 6.13, 27.01], [3.52, 4.13, 26.74], [3.52, 8.3, 25.88], [3.51, 5.8, 25.02], [1.72, 3.82, 24.73], [1.71, 7.19, 23.72], [3.52, 2.51, 23.4], [3.49, 4.96, 22.51], [3.5, 7.47, 21.73], [1.72, 2.76, 21.4], [1.69, 6.08, 20.48], [3.51, 4.14, 19.98], [3.49, 8.12, 19.24], [3.52, 19.17, 31.73], [1.72, 17.37, 31.19], [1.72, 0.48, 30.31], [3.52, 15.79, 30.16], [3.52, 18.3, 29.19], [3.52, 0.81, 28.39], [1.72, 16.11, 28.03], [1.72, 19.46, 27.01], [3.52, 17.47, 26.74], [3.52, 1.64, 25.88], [3.51, 19.13, 25.02], [1.72, 17.15, 24.73], [1.72, 0.53, 23.75], [3.52, 15.79, 23.39], [3.52, 18.28, 22.55], [3.52, 0.82, 21.75], [1.73, 16.12, 21.4], [1.74, 19.4, 20.68], [3.53, 17.52, 19.85], [0.03, 1.46, 19.22]], "largest_force_eV_per_A": 0.074}, "notes_on_the_results": {"warnings": ["The joined cell has rearranged, moving an atom of Ni in NiAs by 1.3 Å, and another search could end elsewhere.", "The crystals have begun to react or mix, and the values include that. These atoms have lost at least half of their shortest bonds to their own crystal, and are bonded to the other: 1 Ni of NiAs (from As to Si)."]}, "run_times": ["structure search with the learned potential PET-MAD and D3 (124 atoms): 235 s on 16 vCPUs (AMD EPYC).", "r²SCAN+rVV10 relaxation of a slab in our DFT code, 7 runs (60 to 124 atoms): 81 to 638 s each on 16 vCPUs (AMD EPYC).", "r²SCAN+rVV10 single point of a slab in our DFT code, 7 runs (60 to 124 atoms): 24 to 419 s each on 16 vCPUs (AMD EPYC, Intel Xeon)."]}